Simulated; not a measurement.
{"formula": "Ca2IrGa7", "space_group": "P-4m2", "property": "Bader charges", "method": {"name": "r²SCAN, with Bader's analysis of the density", "program": "our DFT code", "known_error": "In our tests on over 100 crystals, our DFT code's and VASP's mean charges of an element differed by 0.01 e in the median, and by about 0.3 e at most, in perchlorates, where our DFT code's match a calculation with all the electrons."}, "notes": ["Sites are numbered by element in the order of the structure's list, and are given only where an element's atoms differ by 0.05 e or more.", "A Bader charge is not an oxidation state: in a salt it's usually smaller, and in an alloy it also counts how the atoms share the space.", "Our own script averages the atoms' charges, and gives any maximum of the density on a bond between two like atoms of a non-metal or metalloid to those atoms.", "Electrons between the atoms, as in an electride, count as an atom's unless the density has a maximum there.", "The values leave out spin–orbit coupling."], "structure": {"cell": {"a": 4.143, "c": 11}, "sites": [["Ca", "2g", 0, 0.5, 0.2406], ["Ir", "1a", 0, 0, 0], ["Ga", "1b", 0.5, 0.5, 0], ["Ga", "1c", 0.5, 0.5, 0.5], ["Ga", "1d", 0, 0, 0.5], ["Ga", "2g", 0, 0.5, 0.6411], ["Ga", "2g", 0, 0.5, 0.8676]], "relaxed_in": "r²SCAN", "starting_structure": "a calculated one from the Alexandria database"}, "values": {"mean_charges_e": {"Ca": 1.39, "Ir": -1.29, "Ga": -0.21}, "charges_of_unlike_sites_e": {"Ga1": 0.09, "Ga2": -0.15, "Ga3": -0.16, "Ga4": -0.53, "Ga5": -0.11}, "mean_basin_volumes_Å3": {"Ca": 14.1, "Ir": 25.4, "Ga": 19.3}}, "ground_state": {"method": "r²SCAN", "program": "our DFT code", "energy_above_hull_meV_per_atom": 94, "magnetic_order": "none"}, "run_times": {"this_property": ["Our DFT code, r²SCAN single point with Bader charges (10 atoms, 432 k-points): 27 s on 4 vCPUs (Intel Xeon)."]}}